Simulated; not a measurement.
{"formula": "YCoSi2", "space_group": "Cmcm", "property": "optical response and colour of a metal", "method": {"name": "r²SCAN", "program": "dft", "known_error": "In our tests on 21 metals, its reflectance near 633 nm missed the measured one by 4 percentage points in the median, but by 19 to 28 in copper, TiN and AuAl₂, and in an earlier test by 38 in VN."}, "notes": ["The spectrum is that of independent particles, without local fields or spin–orbit coupling. The free electrons' damping isn't calculated, but taken as 0.1 eV. The transitions between bands are smeared by 0.1 eV, and their lifetimes, which would smooth peaks and dips, are left out.", "A reflectance is a flat surface's at normal incidence, and the colour is that of its mirror reflection in daylight. They and ε are means over polarisations. The film is free-standing and has that mean ε, and the sunlight is AM1.5G. The sphere is far smaller than the wavelength, and a value for a range is a mean over photon energy. The dip is the lowest clear local minimum from 390 to 750 nm, and its place is only rough.", "The lowest plasmon is taken as the first energy at which ε₁ rises through zero with an ε₂ under 2, or under 5 if that zero is sharp. The strongest peak of energy loss can lie far higher. Over 8 eV ε₁ often grazes zero, so the plasmon can be many eV wide, and another zero could have counted. Its energy hasn't been tested against measurement."], "values": {"unscreened_plasma_energy_of_free_electrons_eV": 4.7, "least_unscreened_plasma_energy_over_polarisations_eV": 2.81, "polarisation_of_plasmon_and_onset": "along c", "lowest_plasmon_eV": 17.26, "interband_onset_eV": null, "reflectance_percent": {"450 nm": 40, "550 nm": 39, "633 nm": 42, "650 nm": 44}, "permittivity_at_633_nm": {"ε1": 1.8, "ε2": 11}, "dip_in_reflectance": {"wavelength_nm": 580, "reflectance_percent": 38}, "interband_ε2": {"0.5 eV": 41, "0.75 eV": 32, "1 eV": 21, "1.25 eV": 16, "1.5 eV": 14, "2 eV": 10, "3 eV": 12, "5 eV": 9.7}, "colour_CIELAB": {"L*": 69, "a*": 1, "b*": -1, "C*": 1}, "sunlight_absorbed_by_an_opaque_piece_percent": 47, "daylight_through_a_10_nm_film_percent": 37, "width_of_hyperbolic_range_eV": 0.0, "absorption_of_a_small_sphere_in_water_um2_per_um3": {"400 to 700 nm": 16, "700 to 1350 nm": 8.2}, "mean_interband_ε2_from_800_to_2500_nm": 24}, "structure": {"cell": {"a": 4.024, "b": 16.178, "c": 3.957}, "sites": [["Y", "4c", 0, 0.1085, 0.25], ["Co", "4c", 0, 0.3205, 0.25], ["Si", "4c", 0, 0.4567, 0.25], ["Si", "4c", 0, 0.7501, 0.25]], "relaxed_in": "r²SCAN", "starting_structure": "a calculated one from the Materials Project"}, "ground_state": {"method": "r²SCAN", "program": "dft", "energy_above_hull_meV_per_atom": 0, "magnetic_order": "none"}, "notes_on_the_results": {"notes": ["The free electrons' plasma energy is 4.70 eV (5.0 along a, 2.8 along b and 5.7 along c). The plasmon is given for light polarised along c, where the crystal conducts best. That polarisation's ε₁ first rises through zero at 2.07 eV, but with an ε₂ of 8.3 that is too damped to count as a plasmon. The lowest zero that is sharp, or has little loss, is the plasmon at 17.26 eV.", "Up to 8 eV, the mean ε₂ of the transitions between bands has a local peak of 14 at 3.4 eV. For light polarised along c, the ε₂ of the transitions between bands is already over 1 at 0.3 eV, the lowest energy that is looked at, so no onset is given. A clear window, in which it stays under 1 just above the plasmon, is looked for only where the plasmon lies under 5 eV.", "At 633 nm, by axis, ε is 1.3 + 8.7i along a, 6.1 + 15i along b and −2.0 + 8.8i along c. Depending on the polarisation, it reflects 37% along a, 44% along b and 46% along c, a contrast of 8 points by the unrounded values.", "Between 0.5 and 5 eV, a small sphere of it in water absorbs with its most prominent peak at 1.97 eV, where its cross-section for each volume is 17 μm² per μm³ and ε is −1.8 + 8.7i for the polarisation that absorbs most. By 5 eV that cross-section has risen further, to 47. The sphere's plasmon needs ε₁ near −3.5 and a small ε₂.", "From 3.53 eV to 5.12 eV, ε₁ is negative for one polarisation and positive for another, and that is the widest of several such stretches. But to count as hyperbolic it has to be larger in size than ε₂ in both, and no such range is 0.05 eV wide. Within that stretch it comes nearest at 4.16 eV, where ε is 3.5 + 10i along a, −1.8 + 11i along b and 0.28 + 12i along c."]}, "run_times": {"this_property": ["r²SCAN single point with independent-particle optics (8 atoms, 448 k-points, 60 empty bands): 20 min on 4 vCPUs (AMD EPYC)."]}}